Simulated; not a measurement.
{"material": "amorphous Hf₆₈Sr₃₂ oxide", "family": "amorphous high-κ oxides", "design": {"base": "Hf", "second": "Sr", "second_percent": 32, "third": null, "third_percent": 0, "fourth": null, "fourth_percent": 0, "nitrogen": 0}, "nominal_atomic_percent": {"Hf": 25.37, "O": 62.69, "Sr": 11.94}, "method": "One cell of this glass, which learned potentials quenched from the melt and DFT then relaxed. One cell's values scatter about the glass's. Springs kept the hot anions from pairing. So fast a quench leaves more disorder than a real glass has, and the composition may really crystallise or unmix. VASP then calculated the cells in r²SCAN+rVV10 at one k-point, without spin. A cell counts as relaxed if no force is over 0.15 eV/Å. A learned potential proposes how the ions follow a strain or a field, and directions in which it slides are pinned. That can leave one cell's modulus a fifth too high. The moduli are Voigt's averages, an upper bound. Neighbours are counted within 1.32 times the cation's usual distance to its three nearest anions, and their means are over the cations. The mean bond length averages each kind of bond's median. The formation energy is from the elements' crystals and molecules, whose runs had their own cutoff and k-meshes, with no correction. The electrons' responses are plain r²SCAN's. The spectrum is of independent electrons on a finer mesh, with the empty bands raised by HSE06's shift. Tauc's line is fitted where α is 30,000 to 200,000 per cm, and no gap is given where it ends well below the cells' lowest transitions. The index is at 633 nm, from ε∞ in a finite field, with that spectrum's dispersion.", "check_against_measurements": {"summary": "Against measurements on dense films and bulk glasses of oxides and oxynitrides, this method's mean error, and its root-mean-square error in a change, were: density 1% low and 5% (45 cases); Young's modulus 18% low and 21% (29 cases); index 1% high and 3% (34 cases); dielectric constant κ 3% low and 37% (76 cases); Tauc gap 13% low and 23% (31 cases, and 1 with no value). Over amorphous materials of all sorts, they were 1% high and 2% for 50 bond lengths, and 1% high and 13% for 53 coordination numbers. No formation energy or thermal conductivity was compared.", "properties": {"density": {"bar": "met", "least_change_taken_as_resolved": "12%"}, "Young's modulus": {"bar": "missed, with an error in a change of 21% (23% among films), against a bar of 11% and 64% for predicting no change", "least_change_taken_as_resolved": "26%"}, "refractive index": {"bar": "missed, with an error in a change of 4.1% among films, against a bar of 3.5% and 19% for predicting no change", "least_change_taken_as_resolved": "7%"}, "dielectric constant κ": {"bar": "missed, with an error in a change of 37% (45% among films), against a bar of 15% and 90% for predicting no change", "least_change_taken_as_resolved": "57%"}, "Tauc gap": {"bar": "missed, with an error in a change of 23%, against a bar of 9% and 39% for predicting no change", "least_change_taken_as_resolved": "26%"}, "mean bond length": {"bar": "missed, with an error in a change of 2.7% among films, against a bar of 2% and 22% for predicting no change", "least_change_taken_as_resolved": "4%"}, "mean coordination number": {"bar": "missed, with an error in a change of 13% (15% among films), against a bar of 10% and 69% for predicting no change", "least_change_taken_as_resolved": "17%"}}}, "atoms_in_the_cell": {"Hf": 25, "O": 62, "Sr": 12}, "density_g_per_cm3": 7.631, "youngs_modulus_gpa": 99.176, "mean_coordination": 6.243, "mean_bond_length_angstrom": 2.274, "formation_energy_ev_per_atom": -3.609, "bulk_modulus_gpa": 100.439, "shear_modulus_gpa": 37.132, "failures": [], "structure_from_the_learned_potential": {"cubic_cell_side_angstrom": 11.249, "positions_angstrom": {"Hf": [[4.639, 5.551, 6.945], [8.265, 2.758, 0.064], [5.153, 11.238, 9.294], [5.96, 8.384, 0.131], [8.449, 9.568, 2.809], [3.462, 2.704, 9.138], [3.576, 5.356, 3.392], [9.446, 7.552, 5.255], [7.561, 1.924, 8.164], [10.296, 5.407, 10.028], [9.165, 3.12, 3.28], [10.266, 2.059, 5.913], [7.361, 0.633, 4.831], [3.409, 8.049, 1.855], [11.145, 8.403, 8.58], [7.204, 5.7, 9.705], [8.366, 5.129, 6.643], [3.285, 8.46, 7.459], [6.168, 3.621, 4.283], [4.564, 1.63, 6.304], [1.65, 0.26, 6.767], [4.929, 4.144, 0.739], [9.997, 10.271, 6.235], [10.808, 0.803, 1.773], [2.592, 2.27, 3.588]], "O": [[10.807, 2.766, 2.176], [4.546, 2.339, 4.29], [10.471, 8.882, 10.269], [10.279, 10.163, 2.414], [5.621, 11.213, 5.762], [7.407, 3.61, 9.591], [5.482, 1.858, 8.344], [0.664, 2.149, 7.064], [0.107, 0.261, 5.381], [5.561, 7.865, 2.075], [3.46, 2.975, 1.87], [7.979, 4.481, 4.543], [10.998, 8.825, 5.225], [6.562, 2.409, 6.014], [6.824, 10.71, 3.22], [2.141, 4.157, 4.126], [2.941, 6.362, 7.666], [3.786, 3.583, 7.197], [0.238, 6.415, 8.643], [1.545, 8.601, 1.469], [8.739, 1.441, 9.667], [10.146, 5.884, 5.984], [4.87, 7.61, 6.493], [5.489, 4.707, 2.69], [2.497, 9.702, 6.152], [2.744, 1.116, 5.3], [4.561, 9.56, 8.469], [10.146, 3.536, 10.614], [4.834, 5.088, 5.066], [3.264, 0.85, 7.858], [1.662, 3.316, 9.525], [3.81, 1.078, 10.438], [3.953, 8.24, 11.14], [0.383, 0.578, 0.053], [6.426, 5.314, 7.741], [8.361, 9.754, 5.013], [7.898, 8.841, 1.046], [3.212, 7.238, 3.778], [6.739, 7.714, 9.637], [9.025, 3.176, 7.178], [8.712, 0.671, 6.615], [0.087, 10.545, 7.855], [6.208, 2.649, 0.557], [5.892, 10.387, 11.017], [1.886, 8.666, 8.933], [1.435, 0.888, 2.732], [8.886, 5.735, 8.479], [10.549, 3.543, 4.752], [3.722, 9.9, 2.583], [9.06, 7.657, 3.279], [9.463, 8.633, 7.341], [8.85, 1.066, 1.082], [4.118, 4.273, 10.16], [7.025, 11.106, 8.567], [8.421, 4.009, 1.662], [0.427, 5.871, 0.118], [3.293, 5.751, 1.436], [8.765, 6.144, 11.033], [7.123, 2.132, 3.383], [7.689, 6.934, 5.926], [9.299, 1.257, 4.162], [6.044, 5.771, 0.145]], "Sr": [[8.553, 10.46, 10.489], [2.495, 6.344, 10.149], [6.873, 8.75, 7.454], [1.065, 4.743, 6.657], [1.422, 9.868, 3.741], [2.124, 10.208, 10.929], [7.471, 6.157, 2.115], [5.114, 9.082, 4.366], [5.26, 0.69, 1.688], [11.076, 1.75, 9.322], [10.607, 7.767, 1.142], [1.213, 3.698, 0.738]]}}, "structure_relaxed_by_dft": {"cubic_cell_side_angstrom": 11.229, "positions_angstrom": {"Hf": [[4.631, 5.539, 6.931], [8.242, 2.746, 0.052], [5.143, 11.214, 9.285], [5.959, 8.328, 0.134], [8.434, 9.554, 2.803], [3.469, 2.705, 9.117], [3.575, 5.335, 3.383], [9.435, 7.554, 5.26], [7.536, 1.932, 8.144], [10.28, 5.406, 10.019], [9.133, 3.106, 3.261], [10.244, 2.063, 5.898], [7.343, 0.618, 4.83], [3.402, 8.02, 1.847], [11.126, 8.396, 8.567], [7.2, 5.703, 9.68], [8.353, 5.128, 6.623], [3.272, 8.436, 7.443], [6.158, 3.61, 4.28], [4.548, 1.628, 6.297], [1.649, 0.258, 6.75], [4.918, 4.163, 0.732], [9.986, 10.262, 6.239], [10.788, 0.796, 1.767], [2.588, 2.266, 3.584]], "O": [[10.78, 2.759, 2.161], [4.539, 2.328, 4.279], [10.443, 8.849, 10.262], [10.271, 10.141, 2.413], [5.614, 11.179, 5.774], [7.383, 3.601, 9.562], [5.464, 1.86, 8.337], [0.668, 2.15, 7.038], [0.108, 0.262, 5.37], [5.546, 7.839, 2.094], [3.46, 2.994, 1.873], [7.965, 4.476, 4.53], [11.0, 8.812, 5.236], [6.547, 2.401, 6.008], [6.801, 10.681, 3.224], [2.139, 4.147, 4.132], [2.929, 6.344, 7.649], [3.788, 3.56, 7.168], [0.247, 6.409, 8.637], [1.54, 8.585, 1.457], [8.716, 1.428, 9.653], [10.132, 5.878, 5.978], [4.864, 7.587, 6.483], [5.488, 4.696, 2.682], [2.488, 9.681, 6.137], [2.74, 1.115, 5.291], [4.546, 9.545, 8.445], [10.116, 3.532, 10.59], [4.824, 5.074, 5.053], [3.25, 0.847, 7.857], [1.66, 3.326, 9.497], [3.803, 1.089, 10.429], [3.952, 8.211, 11.115], [0.379, 0.586, 0.042], [6.419, 5.298, 7.721], [8.359, 9.742, 5.001], [7.877, 8.812, 1.045], [3.198, 7.215, 3.77], [6.736, 7.712, 9.592], [9.002, 3.174, 7.161], [8.696, 0.672, 6.607], [0.091, 10.532, 7.859], [6.191, 2.658, 0.544], [5.88, 10.347, 10.997], [1.886, 8.656, 8.925], [1.427, 0.888, 2.727], [8.883, 5.712, 8.467], [10.53, 3.544, 4.73], [3.712, 9.885, 2.57], [9.041, 7.65, 3.278], [9.444, 8.614, 7.33], [8.821, 1.061, 1.099], [4.128, 4.289, 10.121], [7.011, 11.086, 8.55], [8.402, 4.005, 1.645], [0.434, 5.853, 0.139], [3.303, 5.743, 1.418], [8.746, 6.14, 11.022], [7.108, 2.123, 3.376], [7.669, 6.932, 5.916], [9.279, 1.251, 4.161], [6.038, 5.808, 0.148]], "Sr": [[8.523, 10.42, 10.463], [2.48, 6.339, 10.133], [6.851, 8.771, 7.428], [1.068, 4.725, 6.654], [1.42, 9.848, 3.73], [2.132, 10.204, 10.917], [7.469, 6.145, 2.133], [5.098, 9.059, 4.356], [5.26, 0.684, 1.679], [11.045, 1.747, 9.295], [10.587, 7.742, 1.156], [1.212, 3.672, 0.726]]}}, "run_times": ["melt and quench on the learned potential PET-MAD-S 1.6 (with VASP's single points, to correct its pressure), 6 runs (99 to 102 atoms): 5,325 to 9,504 s each on 4 vCPUs (AMD EPYC).", "r²SCAN+rVV10 relaxation in VASP, 6 runs (99 to 102 atoms): 486 to 2,251 s each on 16 vCPUs (AMD EPYC).", "r²SCAN response to a field in VASP, 4 runs (99 to 102 atoms): 961 to 2,230 s each on 16 vCPUs (AMD EPYC, Intel Xeon).", "r²SCAN+rVV10 force constants in VASP, 4 runs (99 to 102 atoms): 626 to 901 s each on 16 vCPUs (AMD EPYC, Intel Xeon).", "r²SCAN+rVV10 elastic constants in VASP, 6 runs (99 to 102 atoms): 941 to 2,155 s each on 16 vCPUs (AMD EPYC, Intel Xeon).", "HSE06 levels in VASP, 4 runs (99 to 102 atoms): 264 to 425 s each on 16 vCPUs (AMD EPYC, Intel Xeon).", "r²SCAN optical spectrum in VASP, 4 runs (99 to 102 atoms): 766 to 1,046 s each on 16 vCPUs (AMD EPYC)."]}